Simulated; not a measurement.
{"formula": "SrGaGe", "space_group": "Imm2", "property": "Bader charges", "method": {"name": "r²SCAN, with Bader's analysis of the density", "program": "our DFT code", "known_error": "In our tests on over 100 crystals, our DFT code's and VASP's mean charges of an element differed by 0.01 e in the median, and by about 0.3 e at most, in perchlorates, where our DFT code's match a calculation with all the electrons."}, "notes": ["A Bader charge is not an oxidation state: in a salt it's usually smaller, and in an alloy it also counts how the atoms share the space.", "Our own script averages the atoms' charges, and gives any maximum of the density on a bond between two like atoms of a non-metal or metalloid to those atoms.", "Electrons between the atoms, as in an electride, count as an atom's unless the density has a maximum there."], "caution": "The crystal's structure or ground state is in some doubt; see the notes after the results.", "structure": {"cell": {"a": 4.272, "b": 9.443, "c": 7.393}, "sites": [["Sr", "2a", 0, 0, 0], ["Sr", "2b", 0, 0.5, 0.0077], ["Ga", "4d", 0, 0.2263, 0.3355], ["Ge", "4d", 0, 0.2431, 0.6699]], "relaxed_in": "r²SCAN", "starting_structure": "a calculated one from the Alexandria database"}, "values": {"mean_charges_e": {"Sr": 1.35, "Ga": -0.34, "Ge": -1.01}, "mean_basin_volumes_Å3": {"Sr": 20.4, "Ga": 24.3, "Ge": 29.9}}, "ground_state": {"method": "r²SCAN", "program": "our DFT code", "energy_above_hull_meV_per_atom": 20, "magnetic_order": "none"}, "notes_on_the_results": {"notes": ["The remaining notes are on the crystal's structure and ground state.", "The crystal lies 20 meV per atom above another structure of this formula, one from the Materials Project in space group P6_3/mmc."]}, "run_times": {"this_property": ["Our DFT code, r²SCAN single point with Bader charges (6 atoms, 576 k-points): 40 s on 4 vCPUs (Intel Xeon)."]}}